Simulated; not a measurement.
{"formula": "Mg4Pt3Au", "space_group": "P4/mmm", "property": "surface energy and work function", "of": {"face": "(1 0 1)", "terminations": ["half a plane of Pt, with Mg at 0.39 Å and Au at 0.75 Å beneath it as cut", "half a plane of Pt, with Mg at 0.32 Å beneath it as cut"]}, "method": {"name": "r²SCAN on a slab", "program": "dft", "known_error": "In our r²SCAN tests, work functions were 0.2 eV too low on average and up to 0.7 (37 faces of 16 crystals), and five elements' mean surface energies within 21% of measurement; compounds' are untested."}, "notes": ["The surface stress is rough: in our test on one face of a metal, it went from 0.8 to 1.9 N/m with the mesh and the thickness.", "The cut leaves half of one plane on each side, and a face that ends in a whole plane can have very different values.", "The slab's two sides differ, so its energy and stress are their means, and any pair of numbers is in the order of the terminations.", "The slab is bare and stoichiometric. A learned potential (PET-OMat) chose its cut and starting positions, from which r²SCAN relaxed it, with its middle held. A reconstruction may have been missed, and no other thickness was tried.", "The values leave out spin–orbit coupling."], "structure": {"cell": {"a": 3.018, "c": 14.001}, "sites": [["Mg", "2g", 0, 0, 0.1217], ["Mg", "2g", 0, 0, 0.3648], ["Pt", "1c", 0.5, 0.5, 0], ["Pt", "2h", 0.5, 0.5, 0.2449], ["Au", "1d", 0.5, 0.5, 0.5]], "relaxed_in": "r²SCAN", "starting_structure": "a guess, made by putting other elements into another crystal's structure, and relaxing or resizing it with learned potentials", "slab": {"atoms": 64, "thickness_A": 11.8, "surface_cell": {"a": 3.02, "b": 28.64, "gamma": 90.0}}}, "values": {"mean_surface_energy_J_per_m2": 1.62, "work_function_eV": [3.82, 3.79], "mean_tensile_surface_stress_averaged_over_directions_N_per_m": 1.3, "outer_atoms_move_out_from_slab_middle_A": [{"Pt": -0.24}, {"Pt": -0.22}]}, "ground_state": {"method": "r²SCAN", "program": "dft", "energy_above_hull_meV_per_atom": 7, "magnetic_order": "none"}, "notes_on_the_results": {"notes": ["The cut breaks 27.8 Mg–Pt (2.72 to 2.74 Å), 9.3 Mg–Au (2.85 Å), 9.3 Mg–Mg (3.02 Å), 6.9 Pt–Pt (3.02 Å) and 2.3 Au–Au (3.02 Å) bonds per nm², for the two new faces together.", "Another cut of this face gives 1.61 J/m², as the mean of its two sides.", "Another cut of this face gives 1.63 J/m²."]}, "run_times": {"this_property": ["The learned potential PET-OMat, first guess at the structure, which DFT may not use (8 atoms): 13 s on 4 vCPUs (AMD EPYC).", "The learned potential PET-OMat, screening and relaxations of candidate slabs, 4 runs (at most 112 atoms): from 19 s (1 face) to 3.2 min (15 faces) on 16 vCPUs, summing to 4.7 min.", "r²SCAN relaxation in a fixed cell (8 atoms, 144 k-points, cell with vacuum, 4 steps): 15 s on 4 vCPUs (AMD EPYC).", "r²SCAN relaxation in a fixed cell, 7 runs (cell with vacuum): from 11 s (16 atoms, 72 k-points, 3 steps) to 2.7 min (64 atoms, 24 k-points, 4 steps) on 16 vCPUs, summing to 9.3 min.", "r²SCAN single point, 4 runs (8 atoms): from 22 s (324 k-points, cell with vacuum) to 46 s (1,584 k-points) on 4 vCPUs, summing to 2.2 min.", "r²SCAN single point, 9 runs: from 18 s (16 atoms, 162 k-points, cell with vacuum) to 2.6 min (64 atoms, 36 k-points, cell with vacuum) on 16 vCPUs, summing to 9.6 min.", "Together these used 6.5 vCPU-hours.", "These runs were for 8 cuts of its faces together."]}}